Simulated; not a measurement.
{"formula": "K2NdHoTe4", "space_group": "P2/m", "property": "refractive index and optical absorption", "method": {"name": "r²SCAN+rVV10 by independent particles, moved to HSE06's gap, without excitons, local fields, phonons or spin–orbit coupling", "program": "our DFT code", "known_error": "We have no test with 4f electrons held in the core, and in our tests on 54 other crystals with direct gaps over 1.2 eV, it missed the refractive index measured below the gap by 3% on average."}, "notes": ["If p, d or f levels of Te form a band edge, spin–orbit coupling mixes them, which can brighten a weak or forbidden transition, though not one that parity forbids, and can shrink the spread between polarisations. The 4f electrons of Nd and Ho are held in the core, so every transition from or to them is missing, and the real crystal can absorb light below these onsets.", "The onsets share the error of HSE06's gap. In our tests on six semiconductors with 4f electrons in the core, HSE06's gap was narrower than the measured one, mostly an edge of absorption, by 0.35 eV on average and by up to 0.6.", "The remaining notes are on the crystal's structure and ground state.", "Nd and Ho are calculated as trivalent, with their 4f electrons held in the core, so those moments and levels are left out. Their PAW files are pslibrary's, regenerated with an added f projector that was set by agreement with VASP.", "The gap in r²SCAN+rVV10 is typically 20 to 30% too narrow, by our tests.", "With spin–orbit coupling a gap in r²SCAN+rVV10 is usually too narrow, so it needn't be nearer the real one than the gap without.", "The ground state's values with spin–orbit coupling are our DFT code's without it, plus the changes that VASP finds in r²SCAN, since our DFT code can't add it with our PAW files that hold 4f electrons in the core."], "caution": "Some of these results are doubtful; see the notes after them.", "values": {"refractive_index_at_long_wavelengths": 2.51, "electronic_permittivity": 6.31, "refractive_index_at_589_nm": 2.85, "refractive_index_at_589_nm_by_polarisation": {"perpendicular to the ab plane": 2.61, "along b": 2.96, "along a": 2.96}, "birefringence_at_long_wavelengths": 0.186, "birefringence_at_589_nm": 0.349, "abbe_number": null, "onset_of_direct_absorption_at_1_per_μm_eV": 2.66, "onset_above_band_gap_eV": 0.8, "onset_of_direct_absorption_at_10_per_μm_eV": 2.82, "direct_absorption_at_589_nm_per_μm": 0.12, "efficiency_of_an_ideal_solar_cell_0.5_μm_thick_by_direct_absorption_percent": 9.6}, "structure": {"cell": {"a": 7.815, "b": 4.508, "c": 8.515, "beta": 107.79}, "sites": [["K", "1a", 0, 0, 0], ["K", "1e", 0.5, 0.5, 0], ["Nd", "1f", 0, 0.5, 0.5], ["Ho", "1g", 0.5, 0, 0.5], ["Te", "2m", 0.2468, 0, 0.7164], ["Te", "2n", 0.2703, 0.5, 0.2878]], "relaxed_in": "r²SCAN+rVV10", "starting_structure": "a calculated one from the Alexandria database"}, "ground_state": {"method": "r²SCAN+rVV10", "program": "our DFT code", "energy_above_hull_meV_per_atom": 4, "magnetic_order_without_4f_moments": "none"}, "notes_on_the_results": {"notes": ["Every transition is moved up by 0.36 eV, which makes the least direct gap 1.86 eV, as in HSE06. That is also its band gap.", "The transition across r²SCAN+rVV10's least direct gap, at Γ, is weak: its Kane energy 2|p|²/m is 0.06 eV, as a mean over polarisations. That is summed over the 2 transitions within about 0.03 eV of the lowest. The first transition at that point whose mean Kane energy is 1 eV or more lies 0.90 eV higher.", "Direct absorption that is under 1 per μm, but can still matter in a thick piece, begins at the least direct gap of 1.86 eV.", "Some polarisation reaches 1 per μm at 2.55 eV, and at 2.78 eV all of them do, a spread of 0.22 eV. The first polarisation lies along b and the last nearly perpendicular to the ab plane, 90° apart.", "Up to 9 eV, the mean ε₂, smoothed by 0.1 eV, has peaks of 12 at 3.1 eV, 9.4 at 5.3 eV and 8.6 at 6.4 eV.", "Light of 589 nm lies above the direct gap, so the index there is the real part of a complex one, which we haven't tested and which can change fast with the wavelength. The mean index rises by 0.4461 from 656 to 486 nm, for an Abbe number of 4.1, which doesn't count, since the crystal absorbs at or near those wavelengths.", "Sunlight (AM1.5G) offers 18.1 mA/cm² above the band gap of 1.86 eV, of which a film 500 nm thick on a mirror, with no reflection at its front, absorbs 6.8. With only the radiative loss of a perfect absorber with that gap, a film's efficiency would be 9.6%.", "Spin–orbit coupling, which is left out, narrows the least direct gap by an estimated 0.30 eV, and may move the onsets by as much. The absorption at 589 nm could then be much stronger. A solar cell's efficiency could be far from this one.", "The remaining notes are on the crystal's structure and ground state.", "The ground state's band edges weren't searched for again with spin–orbit coupling, so its gap with that may be too wide."]}, "run_times": {"this_property": ["Our DFT code, HSE06 single point with band energies (8 atoms, 54 k-points, bands at 3 k-points): 3.3 min on 16 vCPUs (Intel Xeon).", "Our DFT code, r²SCAN+rVV10 single point with independent-particle optics (8 atoms, 54 k-points, 111 bands, k·p interpolation between the k-points): 86 s on 4 vCPUs (Intel Xeon).", "Our DFT code, r²SCAN+rVV10 single point with independent-particle optics (8 atoms, 54 k-points, 1 k-point for the optics, 27 empty bands): 36 s on 4 vCPUs (Intel Xeon).", "Together these used 61 vCPU-minutes."]}}